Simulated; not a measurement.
{"formula": "Yb5Si4", "space_group": "Pnma", "property": "magnetic ground state among collinear orders", "method": {"name": "r²SCAN", "program": "dft", "known_error": "On compounds of Ce, Yb and the actinides in our tests, it told rightly whether a magnet has a net moment or is an antiferromagnet in 29 of 41, and gave moments to 30 of 43 that have no magnetic order. Its competing phases and elements may have used any of our builds. Put on one zero, their energies agreed within 0.13 meV per atom in nine of ten, but about one magnetic run in fifty ended in another state."}, "notes": ["The moments are spins alone, and a site's is that within a sphere whose radius is about 0.4 of its atom's shortest bond.", "A label such as Yb1 counts that element's sites, in the structure's order.", "The values with spin–orbit coupling rest on a further run, with no atom moved and the spins started along c. All the others leave it out.", "r²SCAN binds trivalent Yb too weakly, by about 0.6 eV for each Yb atom beyond its usual error, and divalent YbCl₂ by 0.4, in our tests against measurement. It also puts Yb's filled 4f levels too high, which narrows the gap of a compound of divalent Yb or closes it."], "caution": "Some of these results are doubtful; see the notes after them.", "values": {"magnetic_order": "ferromagnetic", "kind_of_order_is_decided_in_this_method": false, "net_moment_μB_per_formula_unit": 1.98, "magnetisation_T": 0.11, "site_moments_μB": {"Yb1": 0.36, "Yb2": 0.33, "Yb3": 0.4}, "spin_polarisation_at_fermi_level_percent": -98, "with_spin_orbit": {"sizes_of_spin_moments_μB": {"Yb": 0.24}, "net_spin_moment_μB_per_formula_unit": 1.29}, "without_it_on_the_same_k_points": {"sizes_of_spin_moments_μB": {"Yb": 0.37}, "net_spin_moment_μB_per_formula_unit": 1.98}, "list_of_orders": [{"order": "parallel spins", "energy_meV_per_magnetic_atom": 0}, {"order": "spins opposed in none of the Yb1–Yb3 pairs at 3.39 Å, 1/4 of the Yb1–Yb2 pairs at 3.50 Å and 1/4 of the Yb2–Yb3 pairs at 3.75 Å", "energy_meV_per_magnetic_atom": 1.3}, {"order": "spins opposed in 1/4 of the Yb1–Yb3 pairs at 3.39 Å, none of the Yb1–Yb2 pairs at 3.50 Å and 1/4 of the Yb2–Yb3 pairs at 3.75 Å", "energy_meV_per_magnetic_atom": 1.4}, {"order": "spins opposed in all of the Yb1–Yb3 pairs at 3.39 Å, all of the Yb1–Yb2 pairs at 3.50 Å and none of the Yb2–Yb3 pairs at 3.75 Å", "energy_meV_per_magnetic_atom": 2.9}]}, "structure": {"cell": {"a": 7.325, "b": 14.81, "c": 7.715}, "sites": [["Yb", "4c", 0.145, 0.25, 0.0109], ["Yb", "8d", 0.0292, 0.5966, 0.6858], ["Yb", "8d", 0.1839, 0.6219, 0.177], ["Si", "4c", 0.0221, 0.25, 0.6012], ["Si", "4c", 0.2547, 0.25, 0.3795], ["Si", "8d", 0.1439, 0.0401, 0.9719]], "relaxed_in": "r²SCAN", "starting_structure": "a measured one from the Crystallography Open Database"}, "ground_state": {"method": "r²SCAN", "program": "dft", "energy_above_hull_meV_per_atom": 0}, "notes_on_the_results": {"notes": ["By their coarse meshes of k-points, the list's energies can be several meV off.", "The polarisation is averaged over about 0.1 eV, and is negative since it favours the minority spin.", "Learned potentials relaxed some other structures of this formula and put them higher, and DFT didn't calculate them, so one may still be lower.", "The magnetic order is undecided, since the lowest states are too close to rank with confidence. One of them has a net moment of 1.6 μB per formula unit, and the values are for another. DFT often gives a metal weak moments that the real one lacks, so this one's may not be real.", "This is the lowest state found from 84 collinear starts. The list's distances and energies, per Yb, are from rougher runs with fewer k-points, on the structure relaxed from parallel spins. With the full k-points, and relaxed only where that promised a gain, the best other state lies 1.2 meV per Yb higher. The list leaves out further states, from +1.7 up.", "The majority spin has a gap of 0.43 eV, with the Fermi level within 0.05 eV of its lower edge.", "Spin–orbit coupling takes the ground state's density of states at the Fermi level from 2.20 to 3.74 per eV per atom. So large a change may come from a sharp peak, and is then unreliable."]}}